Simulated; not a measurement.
{"formula": "La4PtAu3", "space_group": "Pmm2", "property": "Mössbauer parameters", "of": {"nucleus": "197Au"}, "method": {"name": "r²SCAN", "program": "dft", "known_error": "Those of linear gold(I) were 11 to 38% too small, and those of square-planar gold(III) up to 1.9 mm/s off, most of all where the measured one is near zero."}, "notes": ["Spin–orbit coupling is left out, which can move the gradients at and beside Pt and Au. In our tests it moved some heavy elements' by next to nothing, and Bi's in Bi₂Se₃ by over half.", "The line was fitted to shifts from −1.47 to +2.45 mm/s, so one outside that range may be further off."], "structure": {"cell": {"a": 3.991, "b": 4.754, "c": 11.424}, "sites": [["La", "1a", 0, 0, 0], ["La", "1b", 0, 0.5, 0.2807], ["La", "1c", 0.5, 0, 0.5189], ["La", "1d", 0.5, 0.5, 0.7796], ["Pt", "1a", 0, 0, 0.7361], ["Au", "1b", 0, 0.5, 0.5571], ["Au", "1c", 0.5, 0, 0.2324], ["Au", "1d", 0.5, 0.5, 0.0572]], "relaxed_in": "r²SCAN", "starting_structure": "a calculated one from the Alexandria database"}, "values": {"sites": {"Au1": {"isomer_shift_mm_per_s": null, "quadrupole_splitting_mm_per_s": 1.62, "Vzz_1e21_V_per_m2": 15.2, "asymmetry": 0.2, "Vzz_axis": "along a"}, "Au2": {"isomer_shift_mm_per_s": null, "quadrupole_splitting_mm_per_s": 2.4, "Vzz_1e21_V_per_m2": 21.5, "asymmetry": 0.57, "Vzz_axis": "along a"}, "Au3": {"isomer_shift_mm_per_s": null, "quadrupole_splitting_mm_per_s": 2.0, "Vzz_1e21_V_per_m2": 18.6, "asymmetry": 0.28, "Vzz_axis": "along a"}}}, "ground_state": {"method": "r²SCAN", "program": "dft", "energy_above_hull_meV_per_atom": 4, "magnetic_order": "none"}, "notes_on_the_results": {"notes": ["The parameters are for atoms at rest. Velocities are for the γ ray of 77.3 keV. The splitting has the sign of eQVzz, for the ground level's tabulated quadrupole moment Q of +547 mb (Stone, IAEA, INDC(NDS)-0833, 2021). A site's number counts its element's sites in the structure's order.", "At Au1 the isomer shift comes out as +7.52 mm/s.", "At Au2 the isomer shift comes out as +7.06 mm/s.", "At Au3 the isomer shift comes out as +7.20 mm/s.", "By Löwdin's projections in the DFT code, Au1's d orbitals hold 9.55 electrons, and dxy + dx²−y² − (dxz + dyz)/2 − dz² is −0.01, with z along the axis of Vzz; Au2's d orbitals hold 9.57 electrons, and dxy + dx²−y² − (dxz + dyz)/2 − dz² is −0.01, with z along the axis of Vzz; Au3's d orbitals hold 9.56 electrons, and dxy + dx²−y² − (dxz + dyz)/2 − dz² is −0.02, with z along the axis of Vzz. These counts move charge from anions to cations, so they compare only between sites with like neighbours, and to about 0.03 electron. A positive imbalance makes Vzz more positive, but uneven p orbitals, which aren't counted, often outweigh it.", "The isomer shift is against a source in Pt, from the density at the nucleus by a straight line that is fitted to the measured shifts of 12 sites. It misses those by nearly a fifth of their range, so the shift isn't given as a value."]}, "run_times": {"this_property": ["r²SCAN single point with electric field gradients (8 atoms, 1,800 k-points): 80 s on 16 vCPUs (Intel Xeon).", "r²SCAN single point with electric field gradients on a coarser k-mesh as a check (8 atoms, 864 k-points): 2.3 min on 4 vCPUs (Intel Xeon).", "r²SCAN single point (8 atoms, 432 k-points): 65 s on 4 vCPUs (AMD EPYC).", "Together these used 35 vCPU-minutes."]}}